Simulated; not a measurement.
{"formula": "La2Ir2AsPO2", "space_group": "P4mm", "property": "orbital make-up of the electronic states", "method": {"name": "r²SCAN, with Löwdin's projections of the states", "program": "our DFT code", "known_error": "In our tests on 61 crystals, our DFT code and VASP agreed within 0.05 eV on a centre and 1 point on a share nine times in ten, but another choice of orbitals often changes a share by 10 to 60% of itself, and typically moves a centre by 0.1 eV, or by 0.3 for an early metal's d and 0.7 for a metal's p."}, "notes": ["Our DFT code projects the states on free atoms' orbitals, made orthogonal by Löwdin's method, and our own script averages over energy, so counts and shares are approximate.", "A shell's centre is the mean energy of the middle 80% of its filled states, over all its element's atoms, and its marks are the means around their 10% and 90% points. Its count includes its share of the bonds, so a formally empty shell has one too.", "What a shell has below the lowest energy that is counted, as in the 2s bands of N, O and F, is left out, so its count can be short.", "Energies are from the Fermi level, and states are counted down to −12 eV, or −17 for As 4s. A shell may have gaps between its marks, so its centre is a mean and needn't be a level. Weight in a distant band can pull a mark far out, and the centre too.", "Densities of states are of both spins, and are converged to about 5%, except beside narrow peaks and in dips. Those at the Fermi level are averaged over about 0.1 eV, so beside a steep edge they take in its tail.", "The rest of the states lies in shells that aren't named, such as most elements' outer s, or in no orbital, as between the atoms. Most metals' empty p shells aren't projected on, so their neighbours' counts and shares take in part of that weight.", "The d shell of La is wide enough to take in part of the neighbours' states, so its weight in the filled states and at the Fermi level can be too high.", "The f shell of La is empty in the free atom, so its count is mixed in from other states, and its weight in the filled states and at the Fermi level depends much on the projection.", "These states are calculated without spin–orbit coupling, which would split Ir 5d."], "values": {"filled_shells": {"La 5d": {"electrons_per_atom": 1.4, "centre_eV": -4.58, "lower_mark_eV": -5.9, "upper_mark_eV": -1.8}, "La 4f": {"electrons_per_atom": 0.2, "centre_eV": -3.6, "lower_mark_eV": -5.0, "upper_mark_eV": -0.7}, "Ir 5d": {"electrons_per_atom": 7.8, "centre_eV": -4.04, "lower_mark_eV": -6.6, "upper_mark_eV": -2.0}, "As 4s": {"electrons_per_atom": 1.6, "centre_eV": -12.53, "lower_mark_eV": -13.6, "upper_mark_eV": -6.6}, "As 4p": {"electrons_per_atom": 3.5, "centre_eV": -4.91, "lower_mark_eV": -7.0, "upper_mark_eV": -1.6}, "P 3p": {"electrons_per_atom": 3.4, "centre_eV": -5.3, "lower_mark_eV": -7.4, "upper_mark_eV": -1.8}, "O 2p": {"electrons_per_atom": 4.7, "centre_eV": -4.39, "lower_mark_eV": -5.2, "upper_mark_eV": -3.5}}, "states_at_the_fermi_level_per_eV_per_atom": 0.28, "mean_states_per_eV_per_atom_in_ranges_from_the_fermi_level": {"−1.5 to 0 eV": 0.16, "−0.3 to 0 eV": 0.23, "0 to 0.3 eV": 0.4, "0 to 1.5 eV": 0.47}, "shares_at_the_fermi_level_percent": {"Ir 5d": 30, "As 4p": 18, "La 5d": 15, "P 3p": 12, "La 4f": 7, "O 2p": 3, "the rest": 15}, "states_at_the_fermi_level_per_eV_per_atom_of_its_element": {"La 5d": 0.16, "La 4f": 0.072, "Ir 5d": 0.33, "As 4s": 0.01, "As 4p": 0.39, "P 3p": 0.27, "O 2p": 0.033}}, "structure": {"cell": {"a": 4.038, "c": 8.722}, "sites": [["La", "1a", 0, 0, 0], ["La", "1b", 0.5, 0.5, 0.2844], ["Ir", "2c", 0.5, 0, 0.6574], ["As", "1a", 0, 0, 0.491], ["P", "1b", 0.5, 0.5, 0.7956], ["O", "2c", 0.5, 0, 0.1449]], "relaxed_in": "r²SCAN", "starting_structure": "a calculated one from the Open Quantum Materials Database"}, "ground_state": {"method": "r²SCAN", "program": "our DFT code", "energy_above_hull_meV_per_atom": 0, "magnetic_order": "none"}, "notes_on_the_results": {"notes": ["Within 1.5 eV of the Fermi level the density of states, per eV and atom and averaged over about 0.1 eV, is highest (0.71) at +0.75 eV. It stays above half of that from +0.12 to +1.23 eV. Within 1.5 eV of the Fermi level it is lowest (0.11) at −1.00 eV."]}, "run_times": {"this_property": ["Our DFT code, r²SCAN single point with density of states (8 atoms, 324 k-points, 2,048-point k-mesh for the density of states): 19 s on 16 vCPUs (AMD EPYC)."]}}